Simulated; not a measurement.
{"formula": "LaAl2", "space_group": "Fd-3m", "property": "the elastic constants, and the bulk, shear and Young's moduli", "method": {"name": "small strains, starting from the crystal as relaxed in MS2", "program": "VASP 6.6.1", "run_in": "MS2", "as_run": ["VASP strained the relaxed crystal, in MS2."], "in_general": "The cell is strained slightly along each independent direction, its atoms are relaxed, and the elastic constants are read from the stresses, in the ground state's own method and magnetic order. The moduli are Hill's means for a dense polycrystal at 0 K. They say how a perfect crystal gives at first, and nothing of when it yields or breaks. Our DFT code, VASP or ABINIT gives the forces and stresses, and our own scripts fit the constants to them. Outside our DFT code they also relax the atoms, and they correct VASP's stress for its cutoff."}, "notes": ["VASP strained the relaxed crystal, in MS2."], "structure": {"origin_choice": 2, "cell": {"a": 8.078}, "sites": [["La", "8a", 0.125, 0.125, 0.125], ["Al", "16d", 0.5, 0.5, 0.5]], "relaxed_in": "MS2", "starting_structure": "a calculated one from the Materials Project"}, "values": {"bulk_modulus_in_GPa": 72, "shear_modulus_in_GPa": 48, "Young's_modulus_in_GPa": 118}, "notes_on_the_results": {"notes": ["Elastic constants in GPa (atoms relaxed under strains of about 2%): C₁₁ = 150, C₁₂ = 33.0, C₄₄ = 42.4.", "A polycrystal, by Hill's mean: bulk modulus 72.1 GPa, shear modulus 48.3 GPa, Young's modulus 118 GPa, Poisson's ratio 0.23."]}, "run_times": {"this_calculation": ["The learned potential PET-OMat, finite-difference Hessian to precondition DFT's relaxation, 2 runs (6 atoms): 9 s each on 4 vCPUs (Intel Xeon).", "VASP, MS2 relaxation in a fixed cell for the elastic constants, 2 runs (6 atoms, 12×12×12 k-mesh, 2 steps): 6.2 to 6.9 min each on 16 vCPUs (AMD EPYC).", "Together these used 3.5 vCPU-hours."]}}